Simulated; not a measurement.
{"formula": "HfZn11Al", "space_group": "C2/m", "property": "orbital make-up of the electronic states", "method": {"name": "r²SCAN, with Löwdin's projections of the states", "program": "our DFT code", "known_error": "In our tests on 61 crystals, our DFT code and VASP agreed within 0.05 eV on a centre and 1 point on a share nine times in ten, but another choice of orbitals often changes a share by 10 to 60% of itself, and typically moves a centre by 0.1 eV, or by 0.3 for an early metal's d and 0.7 for a metal's p."}, "notes": ["Our DFT code projects the states on free atoms' orbitals, made orthogonal by Löwdin's method, and our own script averages over energy, so counts and shares are approximate.", "A shell's centre is the mean energy of the middle 80% of its filled states, over all its element's atoms, and its marks are the means around their 10% and 90% points. Its count includes its share of the bonds, so a formally empty shell has one too.", "In our tests against measurement (in arXiv:1505.05245 and arXiv:2007.11150), r²SCAN put the d states of Zn and Cd 1.6 to 3.2 eV too high.", "Energies are from the Fermi level, and states are counted down to −17 eV. A shell may have gaps between its marks, so its centre is a mean and needn't be a level. Weight in a distant band can pull a mark far out, and the centre too.", "Densities of states are of both spins, and are converged to about 5%, except beside narrow peaks and in dips. Those at the Fermi level are averaged over about 0.1 eV, so beside a steep edge they take in its tail.", "These states are calculated without spin–orbit coupling, which would split Hf 5d."], "caution": "Some of these results are doubtful; see the notes after them.", "structure": {"cell": {"a": 5.173, "b": 12.143, "c": 6.57, "beta": 112.78}, "sites": [["Hf", "2a", 0, 0, 0], ["Zn", "2d", 0, 0.5, 0.5], ["Zn", "4e", 0.25, 0.25, 0], ["Zn", "8j", 0.1026, 0.3933, 0.2109], ["Zn", "8j", 0.1756, 0.1765, 0.3503], ["Al", "2c", 0, 0, 0.5]], "relaxed_in": "r²SCAN", "starting_structure": "a calculated one from the Alexandria database"}, "values": {"filled_shells": {"Hf 5d": {"electrons_per_atom": 3.9, "centre_eV": -2.24, "lower_mark_eV": -6.6, "upper_mark_eV": -0.4}, "Zn 3d": {"electrons_per_atom": 10.0, "centre_eV": -8.14, "lower_mark_eV": -8.9, "upper_mark_eV": -7.5}, "Al 3p": {"electrons_per_atom": 3.6, "centre_eV": -4.61, "lower_mark_eV": -8.9, "upper_mark_eV": -1.3}}, "states_at_the_fermi_level_per_eV_per_atom": 0.22, "mean_states_per_eV_per_atom_in_ranges_from_the_fermi_level": {"−1.5 to 0 eV": 0.26, "−0.3 to 0 eV": 0.24, "0 to 0.3 eV": 0.19, "0 to 1.5 eV": 0.29}, "shares_at_the_fermi_level_percent": {"Hf 5d": 34, "Al 3p": 7, "Zn 3d": 3, "the rest": 56}, "states_at_the_fermi_level_per_eV_per_atom_of_its_element": {"Hf 5d": 0.97, "Zn 3d": 0.006, "Al 3p": 0.19}}, "ground_state": {"method": "r²SCAN", "program": "our DFT code", "energy_above_hull_meV_per_atom": 29, "magnetic_order": "none"}, "notes_on_the_results": {"notes": ["Within 1.5 eV of the Fermi level the density of states, per eV and atom and averaged over about 0.1 eV, is highest (0.45) at +1.20 eV. Within 1.5 eV of the Fermi level it is lowest (0.15) at +0.55 eV.", "The rest of the states lies in shells that aren't named, such as most elements' outer s, or in no orbital, as between the atoms. At the Fermi level it is so large that the named shells are a poor description. Most metals' empty p shells aren't projected on, so their neighbours' counts and shares take in part of that weight."]}, "run_times": {"this_property": ["Our DFT code, r²SCAN single point with density of states (13 atoms, 384 k-points, 2,475-point k-mesh for the density of states): 66 s on 16 vCPUs (AMD EPYC)."]}}